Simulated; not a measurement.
{"formula": "CsRbCuBr4", "space_group": "P2_1", "property": "magnetic ground state among collinear orders", "method": {"name": "r²SCAN+U+rVV10 (U = 3 eV on Cu)", "program": "dft", "known_error": "It can choose the wrong order, or give one to a crystal that really has none, and on three antiferromagnets of divalent Cu in our tests, r²SCAN with a U made the strongest coupling 1.3 to 1.9 times the measured one. Its competing phases and elements may have used any of our builds. Put on one zero, their energies agreed within 0.13 meV per atom in nine of ten, but about one magnetic run in fifty ended in another state."}, "notes": ["The moments are spins alone, and a site's is that within a sphere whose radius is about 0.4 of its atom's shortest bond.", "A label such as Br1 counts that element's sites, in the structure's order.", "In our tests on five chlorides and bromides, the gap in r²SCAN with a U was up to 1.5 eV too narrow."], "caution": "Some of these results are doubtful; see the notes after them.", "values": {"magnetic_order": "antiferromagnetic", "kind_of_order_is_decided_in_this_method": true, "net_moment_μB_per_formula_unit": 0.0, "site_moments_μB": {"Cu": [0.5, -0.5], "Br1": [0.07, -0.07], "Br2": [0.07, -0.07], "Br4": [0.06, -0.06], "Br3": [0.09, -0.09]}, "list_of_orders": [{"order": "the ground state's order (spins opposed in all of the Cu–Cu pairs at 6.09 Å, all at 6.52 Å and all at 6.77 Å)", "energy_meV_per_magnetic_atom": -1.0}, {"order": "spins opposed in all of the Cu–Cu pairs at 6.09 Å, all at 6.52 Å and none at 6.77 Å", "energy_meV_per_magnetic_atom": -0.8}, {"order": "spins opposed in none of the Cu–Cu pairs at 6.09 Å, all at 6.52 Å and all at 6.77 Å", "energy_meV_per_magnetic_atom": -0.7}, {"order": "spins opposed in none of the Cu–Cu pairs at 6.09 Å, all at 6.52 Å and none at 6.77 Å", "energy_meV_per_magnetic_atom": -0.6}, {"order": "parallel spins", "energy_meV_per_magnetic_atom": 0}]}, "structure": {"cell": {"a": 6.517, "b": 7.68, "c": 9.824, "beta": 101.87}, "sites": [["Cs", "2a", 0.2318, 0, 0.4122], ["Rb", "2a", 0.3318, 0.4871, 0.0465], ["Cu", "2a", 0.1213, 0.0163, 0.7893], ["Br", "2a", 0.1934, 0.0269, 0.0383], ["Br", "2a", 0.2054, 0.5128, 0.3705], ["Br", "2a", 0.2546, 0.7395, 0.7474], ["Br", "2a", 0.2913, 0.2734, 0.7312]], "relaxed_in": "r²SCAN+U+rVV10 (U = 3 eV on Cu)", "starting_structure": "a calculated one from the Alexandria database"}, "ground_state": {"method": "r²SCAN+U+rVV10", "program": "dft", "energy_above_hull_meV_per_atom": 14}, "notes_on_the_results": {"notes": ["By their coarse meshes of k-points, the list's energies can be several meV off.", "The crystal's relaxation began in space group P2_1/m with 14 atoms in the primitive cell, and didn't keep that symmetry.", "Spins are opposed in all of the Cu–Cu pairs at 6.09 Å and in all at 6.52 Å. The spins form alternating (1 0 −2) layers, 4.3 Å apart. With its spins parallel, the net moment is 1.00 μB per formula unit, which counts the spin outside the spheres too.", "This is the lowest state found from 16 collinear starts. The list's distances and energies, per Cu, are from rougher runs with fewer k-points, on the structure relaxed from parallel spins. With the full k-points, and relaxed only where that promised a gain, this state lies 1.0 meV per Cu below parallel spins. Relaxing this order promised next to no gain, so its structure is the one to which the parallel start relaxed. The list leaves out further states, from −0.4 up.", "The electrons with a U may settle in several states, and this is the lowest that a search found in this cell."]}}